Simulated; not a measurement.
{"formula": "GeBi2Po4", "space_group": "R-3m", "property": "refractive index and optical absorption", "method": {"name": "r²SCAN+rVV10 by independent particles, moved to HSE06's gap, without excitons, local fields, phonons or spin–orbit coupling", "program": "dft", "known_error": "In our test on PbTe, whose gap spin–orbit coupling nearly closes, this method falsely made it a solar cell of 28% efficiency."}, "notes": ["Local fields would lower the index and the absorption most for light polarised perpendicular to its layers. In our tests on four layered semiconductors, that index less the one within the layers was 0.2 to 0.6 too high, so a large birefringence may be half the real one, and a small one many times too small or of the wrong sign. If p, d or f levels of Bi and Po form a band edge, spin–orbit coupling mixes them, which can brighten a weak or forbidden transition, though not one that parity forbids.", "Coordinates of k are in the reciprocal axes of the conventional cell.", "The remaining notes are on the crystal's structure and ground state.", "Nearly all the compounds of Po from which the hull is built are copies of like elements' compounds, so a missing competing phase is likelier than usual.", "Without spin–orbit coupling, the gap in r²SCAN+rVV10 of a compound of Pb, Bi or Po can be far wider than the real one, as it is in PbTe and Bi₂Te₃.", "With spin–orbit coupling a gap in r²SCAN+rVV10 is usually too narrow, so it needn't be nearer the real one than the gap without."], "caution": "Some of these results are doubtful; see the notes after them.", "structure": {"cell": {"a": 4.44, "c": 42.002}, "sites": [["Ge", "3a", 0, 0, 0], ["Bi", "6c", 0, 0, 0.4241], ["Po", "6c", 0, 0, 0.1341], ["Po", "6c", 0, 0, 0.2931]], "relaxed_in": "r²SCAN+rVV10", "starting_structure": "a guess, made by putting other elements into another crystal's structure, with its cell estimated from like compounds, by learned potentials and a fit to DFT's volumes"}, "values": {"refractive_index_at_long_wavelengths": 7.68, "electronic_permittivity": 59.0, "refractive_index_at_589_nm": 2.6, "refractive_index_at_589_nm_by_polarisation": {"across c": 2.41, "along c": 2.96}, "birefringence_at_long_wavelengths": 0.225, "birefringence_at_589_nm": 0.554, "abbe_number": null, "onset_of_direct_absorption_at_1_per_μm_eV": 0.58, "onset_above_band_gap_eV": 0.3, "onset_of_direct_absorption_at_10_per_μm_eV": 0.88, "direct_absorption_at_589_nm_per_μm": 150, "efficiency_of_an_ideal_solar_cell_0.5_μm_thick_by_direct_absorption_percent": 3.8}, "ground_state": {"method": "r²SCAN+rVV10", "program": "dft", "energy_above_hull_meV_per_atom": 32, "magnetic_order": "none"}, "notes_on_the_results": {"notes": ["Spin–orbit coupling takes much of HSE06's gap, so this spectrum, which lacks it, may be far from the real one.", "Every transition is moved up by 0.09 eV, which makes the least direct gap 0.28 eV, as in HSE06. That is also its band gap.", "The transition across r²SCAN+rVV10's least direct gap, at the zone-boundary point k = (0, 0, 1.5), is weak: its Kane energy 2|p|²/m is 0.74 eV, as a mean over polarisations (0.00 across c and 2.2 along c). The first transition at that point whose mean Kane energy is 1 eV or more lies 0.47 eV higher.", "Up to 7 eV, the mean ε₂, smoothed by 0.1 eV, has a peak of 143 at 1.4 eV.", "Light of 589 nm lies above the direct gap, so the index there is the real part of a complex one, which we haven't tested and which can change fast with the wavelength. The mean index doesn't rise from 656 nm to 486, where it is 3.89 and 1.35, so it has no Abbe number.", "Sunlight (AM1.5G) offers 69.0 mA/cm² above the band gap of 0.28 eV, of which a film 500 nm thick on a mirror, with no reflection at its front, absorbs 64.3. With only the radiative loss of a perfect absorber with that gap, a film's efficiency would be 3.8%.", "Spin–orbit coupling, which is left out, leaves little or no band gap, and may move the onsets too. A solar cell's efficiency could be far from this one.", "The onsets share the error of HSE06's gap. In our tests on 27 semiconductors to which it gave under 1 eV, HSE06 missed the measured gap by 0.2 eV on average.", "The remaining notes are on the crystal's structure and ground state.", "Spin–orbit coupling takes the ground state's density of states at the Fermi level from 0.00 to 0.14 per eV per atom."]}, "run_times": {"this_property": ["HSE06 single point with band energies, 4 runs (7 atoms, 100 k-points): from 80 s (bands at 3 k-points) to 2.0 min (bands at 6 k-points) on 16 vCPUs (Intel Xeon), summing to 6.8 min.", "r²SCAN+rVV10 single point with independent-particle optics, 2 runs (7 atoms, 128 k-points): 38 s (1 k-point for the optics, 10 empty bands) and 47 min (42 empty bands, k·p interpolation between the k-points) on 4 vCPUs (Intel Xeon).", "Together these used 5.0 vCPU-hours."]}}